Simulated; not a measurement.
{"reaction": "InH3 + NH3 → InH2(NH2) + H2", "what": "Exchange of H in indium trihydride with NH3, in the gas", "ligands": {"NH2": "amido"}, "about": "Each species is calculated as one uncharged molecule in vacuum, in its lowest form found, whatever its form in a real solid, liquid or vapour. Molecules are chosen to fill series, and some have never been made.", "series": ["Exchange of H in MH3 with NH3, in the gas", "Exchange of X in InX3 with NH3, in the gas", "Exchange of H in InH3 with a co-reactant, in the gas"], "method": {"program": "The DFT code, in Gaussian basis sets, with all electrons and scalar relativity (X2C).", "structures": "Shapes, conformers and spins were searched with the learned potential OrbMol-v2. The lowest few of each spin were then relaxed in PBE0-D3(BJ), which also gave the harmonic vibrations. That used x2c-TZVPPall on C and H, and the energies' basis on other atoms.", "energies": "Single points on those structures, each with a search for lower electronic states, in x2c-TZVPPall (quadruple zeta from K on) with added diffuse functions, and with no counterpoise correction. Open shells are unrestricted, and so is a singlet where that lowers it. Each species has the spin that is lowest in ωB97M-V, which is the main method. ωB97M(2) is a double hybrid.", "CCSD(T)": "On restricted Hartree–Fock orbitals, in x2c-TZVPPall, plus MP2's change on going to x2c-QZVPPall with added diffuse functions. Hf to Hg instead have cc-pwCVTZ-PP and cc-pwCVQZ-PP, with core potentials. The valence is correlated, with any shells just under it, and the rest is frozen. It isn't extrapolated to a complete basis.", "thermal_terms": "An ideal gas at 1 bar, of rigid rotors with PBE0-D3(BJ)'s unscaled harmonic vibrations. The entropy of modes under about 100 cm⁻¹ is damped by Grimme's formula. Only one conformer counts, so entropies and free energies of floppy molecules are rough. All the methods share these terms, and the spin–orbit shift.", "charges_and_bond_orders": "Intrinsic charges and spin populations come from the DFT code's own form of intrinsic atomic orbitals, and bond orders are Wiberg–Mayer indices in similar orbitals.", "spin_orbit_coupling": "Its shift is that of self-consistent two-component PBE0, in a triple-zeta basis with spin–orbit core potentials on heavy atoms. A light degenerate radical has its first-order lowering instead, and a free F, Cl or Br atom has its hydride's shift plus that lowering (an atom's from the DFT code's built-in PBE atom)."}, "check_against_measurements": "This reaction counts as unchecked, as the check had too few cases like it. On 30 measured exchange enthalpies (nearly all the mean, per ligand, of replacing all of a centre's halides, methyls or hydrides with HF or water), ωB97M-V is off by a mean of 5 kJ/mol (11%), and passes the marks that were set beforehand.", "check_of_the_search": "Of 139 random reactions that were searched again, with 2.5 times the effort and other random starts, 0 of 263 species and 2 of 32 saddles came out over 4 kJ/mol lower. The largest fall in a barrier was 41 kJ/mol (13%). The reaction enthalpies moved by a mean of 0.1 kJ/mol (0.04%). That leaves out 1 whose repeat hadn't ended.", "products_less_reactants": {"enthalpy_at_298_K_kJ_per_mol": {"ωB97M-V": -7.2, "PBE0-D3(BJ)": -4.4, "r²SCAN-D4": -13.6, "ωB97M(2)": -11.6, "CCSD(T)": -13.3}, "agreement": "The 5 values agree on its sign. They span 9 kJ/mol, or 127% of ωB97M-V's.", "its_parts_kJ_per_mol": {"ωB97M-V electronic energy": 2.4, "spin–orbit shift": 0.2, "PBE0-D3(BJ) zero-point energy": -12.3, "heating to 298 K": 2.5}, "PBE0-D3(BJ)_entropy_at_298_K_J_per_mol_K": -9, "ωB97M-V_Gibbs_energy_at_1_bar_kJ_per_mol": {"298 K": -5, "500 K": -4, "700 K": -4}, "D3(BJ)_dispersion's_part_of_PBE0's_value_kJ_per_mol": -2.1}, "barrier": {"path": "One step, in the reactant's spin, in which one molecule of the co-reactant binds to the centre, and passes a hydrogen to the leaving ligand's donor atom. No other mechanism was searched, and one may be faster. Any complex of the two reactants isn't calculated here. Where a Lewis acid meets a base such as NH3 or H2O, the barrier from their complex can be higher by 100 kJ/mol or more.", "search": "It's the lowest found in 16 tries with the learned potential OrbMol-v2, refined in PBE0-D3(BJ). It was followed downhill to both sides in PBE0-D3(BJ) too.", "check_against_measurements": "This kind of step is unchecked, as the check had no such case. A check on 9 measured activation energies (of β-hydride elimination from alkyls of B, Al and Ga, and of the decay of SiH4, Si2H6 and GeH4) missed its marks, as only 5 gave a saddle in PBE0. With ωB97M-V added for such saddles, 9 of the same cases give one, and ωB97M-V is off by a mean of 10 kJ/mol (6.3%), and most on Si2H6, whose saddle lies under its products. Its changes between like molecules are 83% off, and too few are clear for a verdict.", "from_the_separate_reactants_to_the_saddle_without_tunnelling": {"enthalpy_at_298_K_kJ_per_mol": {"ωB97M-V": 76.0, "PBE0-D3(BJ)": 64.4, "r²SCAN-D4": 54.7, "ωB97M(2)": 74.7, "CCSD(T)": 75.1}, "agreement": "The 5 values agree on its sign. They span 21 kJ/mol, or 28% of ωB97M-V's.", "its_parts_kJ_per_mol": {"ωB97M-V electronic energy": 83.6, "spin–orbit shift": 0.3, "PBE0-D3(BJ) zero-point energy": -2.0, "heating to 298 K": -6.0}, "PBE0-D3(BJ)_entropy_at_298_K_J_per_mol_K": -131, "ωB97M-V_Gibbs_energy_at_1_bar_kJ_per_mol": {"298 K": 115, "500 K": 141, "700 K": 167}, "D3(BJ)_dispersion's_part_of_PBE0's_value_kJ_per_mol": -5.4}, "saddle_in_PBE0-D3(BJ)": {"imaginary_wavenumber_cm⁻¹": 1276, "breaking": [{"bond": "N–H", "length_Å": 1.438, "order": 0.33}, {"bond": "In–H", "length_Å": 2.091, "order": 0.29}], "forming": [{"bond": "H–H", "length_Å": 0.967, "order": 0.48}, {"bond": "In–N", "length_Å": 2.176, "order": 0.58}], "moving_hydrogen's_intrinsic_charge_e": 0.19, "centre's_intrinsic_charge_e": 0.72, "atoms_Å": "In 0.000 0.000 0.000; H -1.083 0.109 -1.320; H 1.693 -0.219 0.109; H -0.440 1.633 1.230; N -1.014 -0.549 1.845; H -0.776 0.863 1.708; H -1.965 -0.892 1.808; H -0.512 -1.065 2.555"}}, "rates": {"method": "Transition-state theory for this one path, with no tunnelling or recrossing, for a free precursor molecule in 100 Pa of the co-reactant. It's capped where the step or its reverse would outrun the collisions of hard spheres 5 Å across. Where the two bind by over about 90 kJ/mol, most of the precursor can be held as their complex, and reacts more slowly than this. It's the forward rate alone, in the high-pressure limit, so a small molecule at a reactor's pressure can be far slower, and a surface far faster. The rates aren't checked against measurements, and an error of 10 kJ/mol changes one 8-fold at 300 °C. The methods share their entropies, whose error can be tenfold too, and isn't in the spread.", "200 °C": {"log10_of_the_rate_per_s": {"ωB97M-V": -5.2, "PBE0-D3(BJ)": -4.0, "r²SCAN-D4": -2.9, "ωB97M(2)": -5.1, "CCSD(T)": -5.1}, "spread_across_methods_in_powers_of_ten": 2.3, "in_ωB97M-V": {"set_by": "the saddle", "ΔH_kJ_per_mol": 76, "log10_of_the_prefactor_of_exp(−ΔH/RT)_per_s": 3.2}}, "300 °C": {"log10_of_the_rate_per_s": {"ωB97M-V": -3.7, "PBE0-D3(BJ)": -2.6, "r²SCAN-D4": -1.7, "ωB97M(2)": -3.6, "CCSD(T)": -3.6}, "spread_across_methods_in_powers_of_ten": 1.9, "in_ωB97M-V": {"set_by": "the saddle", "ΔH_kJ_per_mol": 77, "log10_of_the_prefactor_of_exp(−ΔH/RT)_per_s": 3.4}}, "400 °C": {"log10_of_the_rate_per_s": {"ωB97M-V": -2.6, "PBE0-D3(BJ)": -1.7, "r²SCAN-D4": -0.9, "ωB97M(2)": -2.5, "CCSD(T)": -2.5}, "spread_across_methods_in_powers_of_ten": 1.6, "in_ωB97M-V": {"set_by": "the saddle", "ΔH_kJ_per_mol": 78, "log10_of_the_prefactor_of_exp(−ΔH/RT)_per_s": 3.5}}}, "species": [{"species": "InH3", "name": "indium trihydride", "formula": "H3In", "spin": "singlet", "starts_relaxed": {"by the learned potential": 16, "by DFT, until clearly higher": 3}, "in_PBE0-D3(BJ)": {"bonds_to_the_centre": [{"ligand": "H", "count": 3, "distances_Å": {"In–H": 1.725}, "bond_order": 0.94, "relaxed_force_constant_N_per_m": 189, "ligand's_intrinsic_charge_e": -0.18}], "angles_degrees": {"H–In–H": [120]}, "centre's_charge_e": {"intrinsic": 0.55, "Bader": 1.1}, "dipole_moment_D": 0.0, "highest_filled_level_eV": -8.17, "orbital_gap_eV": 6.27, "zero_point_energy_kJ_per_mol": 43.5, "entropy_at_298_K_J_per_mol_K": 229, "strongest_harmonic_infrared_bands_[cm⁻¹,km/mol]": [[603, 333], [622, 185], [1812, 604]], "atoms_Å": "In 0.000 0.000 0.000; H -1.164 -0.651 -1.095; H 1.631 -0.562 -0.040; H -0.467 1.212 1.135"}}, {"species": "NH3", "name": "ammonia", "formula": "H3N", "smiles": "N", "spin": "singlet"}, {"species": "InH2(NH2)", "name": "amidodihydridoindium", "formula": "H4InN", "spin": "singlet", "starts_relaxed": {"by the learned potential": 24, "by DFT, until clearly higher": 3}, "in_PBE0-D3(BJ)": {"bonds_to_the_centre": [{"ligand": "H", "count": 2, "distances_Å": {"In–H": 1.713}, "bond_order": 0.93, "relaxed_force_constant_N_per_m": 196, "ligand's_intrinsic_charge_e": -0.18}, {"ligand": "NH2", "count": 1, "distances_Å": {"In–N": 2.009}, "bond_order": 1.03, "relaxed_force_constant_N_per_m": 306, "ligand's_intrinsic_charge_e": -0.37}], "angles_degrees": {"H–In–H": [130], "H–In–N": [115]}, "centre's_charge_e": {"intrinsic": 0.73, "Bader": 1.26}, "dipole_moment_D": 0.3, "highest_filled_level_eV": -6.99, "orbital_gap_eV": 5.84, "zero_point_energy_kJ_per_mol": 95.4, "entropy_at_298_K_J_per_mol_K": 282, "strongest_harmonic_infrared_bands_[cm⁻¹,km/mol]": [[143, 184], [356, 37], [542, 253], [693, 77], [1847, 327]], "atoms_Å": "In 0.000 0.000 0.000; H 0.043 -1.490 -0.843; H 1.155 1.263 0.074; N -1.668 0.315 1.074; H -1.846 1.141 1.620; H -2.439 -0.329 1.130"}}, {"species": "H2", "name": "hydrogen", "formula": "H2", "smiles": "[H][H]", "spin": "singlet"}], "run_times": ["search over shapes, conformers and spins, with the learned potential OrbMol-v2, 4 runs (2 to 6 atoms): 10 to 33 s each on 4 vCPUs (AMD EPYC).", "PBE0-D3(BJ) relaxations and vibrations, in the DFT code, 4 runs (2 to 6 atoms): 3 to 124 s each on 4 vCPUs (AMD EPYC).", "single points in four functionals, with PBE0's charges and bond orders, in the DFT code, 5 runs (2 to 8 atoms): 10 to 44 s each on 4 vCPUs (AMD EPYC).", "PBE0 single points without and with spin–orbit coupling, in the DFT code, 5 runs (2 to 8 atoms): 3 to 6 s each on 4 vCPUs (AMD EPYC).", "CCSD(T) in a triple-zeta basis, and MP2 in a quadruple-zeta one, in the DFT code, 3 runs (2 to 4 atoms): 3 to 9 s each on 4 vCPUs (AMD EPYC).", "CCSD(T) in a triple-zeta basis, and MP2 in a quadruple-zeta one, in the DFT code, 2 runs (6 to 8 atoms): 16 to 17 s each on 8 vCPUs (AMD EPYC).", "search for the saddle point, with the learned potential OrbMol-v2 (8 atoms): 57 s on 4 vCPUs (AMD EPYC).", "PBE0-D3(BJ) saddle search and vibrations, in the DFT code (8 atoms): 139 s on 4 vCPUs (AMD EPYC)."]}